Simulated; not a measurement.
{"formula": "Cu2CdGeSe3S", "space_group": "Cm", "property": "point defect", "of": {"defect": "Cu vacancy"}, "method": {"name": "HSE06 supercell at one k-point, with the atoms held where r²SCAN left them after a search in PBEsol, and corrected for its size", "program": "VASP 6.6.1, with our DFT code for the band gap and the permittivities, and pydefect 0.10.1 for the correction"}, "notes": ["A shallow level's depth isn't the hybrid's own, since the model takes its mass and permittivity from the study in r²SCAN.", "The remaining notes are on the crystal's structure and ground state.", "r²SCAN puts Cu's and Ag's filled d levels too high, so such a compound's gap is typically 0.6 to 1.1 eV too narrow, and can close."], "caution": "Some of these results are doubtful; see the notes after them.", "values": {"host_band_gap_eV": 1.02, "stable_charges": [0, -1], "transition_levels": [{"charges": "0/-1", "above_valence_band_eV": 0.04, "below_conduction_band_eV": 0.98, "kind": "shallow acceptor"}]}, "structure": {"cell": {"a": 8.054, "b": 8.074, "c": 6.76, "beta": 126.05}, "sites": [["Cu", "4b", 0, 0.2356, 0], ["Cd", "2a", 0.4869, 0, 0.4781], ["Ge", "2a", 0.9993, 0, 0.4831], ["Se", "2a", 0.6307, 0, 0.2102], ["Se", "4b", 0.1311, 0.2315, 0.757], ["S", "2a", 0.0929, 0, 0.2239]], "relaxed_in": "r²SCAN", "starting_structure": "a calculated one from the Open Quantum Materials Database"}, "ground_state": {"method": "r²SCAN", "program": "our DFT code", "energy_above_hull_meV_per_atom": 9, "magnetic_order": "none"}, "notes_on_the_results": {"notes": ["Charges from +1 to −1 were calculated, in a supercell of 48 atoms whose images lie 10.5 Å apart. There, at one mean-value k-point, away from Γ, VASP relaxed six defect structures with PBEsol, and then, with r²SCAN, the best at each charge that the defect held. A relaxation stops, often at its first step in the second functional, once it is predicted to gain under 4 meV more in the first or 8 meV in the second, and that gain is counted. One that runs out of steps may have up to 50 meV left. The size correction (after Kumagai and Oba) uses a static permittivity of 11.6 to 12.0 by axis, from our DFT code's perturbation theory with r²SCAN. That functional gives this crystal a direct gap of only 0.30 eV, so the permittivity is a rough one, from a coarse k-mesh that avoids the points of high symmetry.", "VASP then ran HSE06 on two of the defect's structures and on the perfect cell, with the atoms held. Those are the states that were stable in r²SCAN or might become so, and the hybrid hasn't tested any other charge. The valence-band top is the perfect cell's highest level, moved by r²SCAN's step from its k-point to the true top, and the gap of 1.0 eV is HSE06's by our DFT code.", "As the Fermi level rises through the gap, the defect's charge goes from 0 to −1. (0/−1) is shallow: no deeper state of its hole was found, and a hydrogen-like model with a calculated band mass of 0.44 free-electron masses binds it by roughly 0.043 eV. No positive state was found to be stable in the gap.", "Counting from the valence-band top, the study from r²SCAN's energies, in the same gap, has (0/−1) shallow, about 0.043 eV from the valence-band top by a hydrogen-like model.", "At a charge of −1, its nearest S (at first 2.27 Å away) moves about 0.05 Å inwards, and its 3 nearest Se (at first 2.42 Å away) move about 0.1 Å inwards.", "In HSE06 some of the charge is in a band at a charge of 0, so that state is left out.", "These further numbers aren't settled. A state at a charge of 0 isn't counted, since some of the charge is in a band. If it is counted, then by HSE06's own states, at 0 and −1, (0/−1) lies 0.09 eV above the valence-band top. The energy of so spread a hole depends on the cell. At its one k-point, the perfect crystal's highest filled level lies 0.14 eV below the valence-band top, and the hole gains up to 0.12 eV by exchange with itself."], "on_the_method": {"known_error": "This sort of defect wasn't checked systematically, but donors' levels deeper than 0.1 eV were 0.3 eV from measured ones on average, and anion vacancies' 0.5 eV."}}, "run_times": {"this_property": ["Our DFT code, r²SCAN single point (8 atoms, 60 k-points): 16 s on 4 vCPUs (Intel Xeon Platinum 8175M).", "Our DFT code, HSE06 single point with band energies (8 atoms, 80 k-points, bands at 1 k-point): 80 s on 16 vCPUs (AMD EPYC).", "Our DFT code, r²SCAN single point with band energies (8 atoms, 5×5×5 k-mesh, bands at 4 k-points): 15 s on 4 vCPUs (AMD EPYC).", "Our DFT code, r²SCAN DFPT permittivity and Born charges with their ground state (8 atoms, 48 k-points): 2.5 min on 16 vCPUs (AMD EPYC).", "Our DFT code, r²SCAN DFPT Γ-point phonons with their ground state (8 atoms, 48 k-points): 15 min on 16 vCPUs (AMD EPYC).", "pydefect, finite-size charge corrections, 6 runs: 2 s each on 4 vCPUs, summing to 12 s.", "Its runs, timed or not, include those on the perfect crystal, and the semilocal search for the defect's structures."]}}